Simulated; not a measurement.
{"formula": "Mg2PdO4", "space_group": "Imma", "property": "spin–orbit splittings at the band edges", "method": {"name": "r²SCAN with spin–orbit coupling", "program": "dft", "known_error": "In our tests on 11 semiconductors with no atom heavier than tellurium, r²SCAN's split-off energies were typically 5% under the measured ones (in Carrier and Wei, arXiv:cond-mat/0403409), while its gaps are usually too narrow, and its spin splittings have had only one test against measurement (Sakano et al., arXiv:1205.3005)."}, "notes": ["The bands, and so the gap, were made self-consistent with spin–orbit coupling, with no atom moved.", "The crystal has an inversion, which with time reversal keeps every level twofold, so no band's spins are split.", "Coordinates of k are in the reciprocal axes of the conventional cell."], "caution": "The crystal's structure or ground state is in some doubt; see the notes after the results.", "structure": {"cell": {"a": 5.928, "b": 6.043, "c": 8.519}, "sites": [["Mg", "4c", 0.25, 0.25, 0.25], ["Mg", "4e", 0, 0.25, 0.6425], ["Pd", "4a", 0, 0, 0], ["O", "8h", 0, 0.0194, 0.2355], ["O", "8i", 0.2265, 0.25, 0.0029]], "relaxed_in": "r²SCAN", "starting_structure": "a calculated one, made by putting other elements into a structure from the Materials Project or the Crystallography Open Database and relaxing it with the learned potential PET-OMat"}, "values": {"r²SCAN_gap_without_the_coupling_eV": 1.06, "r²SCAN_gap_with_the_coupling_eV": 1.07, "valence_top_at": "zone-boundary point k = (0, 0, 1)", "conduction_bottom_at": "near k = (0.52, 0.44, 0)", "valence_spin_splitting_meV": 0, "valence_spin_splitting_coefficient_α_eV_Å": 0, "conduction_spin_splitting_meV": 0, "conduction_spin_splitting_coefficient_α_eV_Å": 0}, "ground_state": {"method": "r²SCAN", "program": "dft", "energy_above_hull_meV_per_atom": 17, "magnetic_order": "none"}, "notes_on_the_results": {"notes": ["Without the coupling, neither edge is a threefold level that lies clear of the other bands, so no split-off energy is given.", "The remaining notes are on the crystal's structure and ground state.", "The crystal lies 17 meV per atom above another structure of this formula, one built by analogy with a form of Ni₂PdO₄, in space group Cmmm.", "In our tests on compounds of Rh, Ir, Pd, Pt or Au with oxygen or a halogen, so narrow a gap in r²SCAN was typically 45 to 65% narrower than HSE06's, which may itself be too wide."]}, "run_times": {"this_property": ["r²SCAN+SOC single point with band energies (14 atoms, 4×4×4 k-mesh, with a search for the band edges over many further k-points): 12 s on 16 vCPUs (AMD EPYC)."]}}